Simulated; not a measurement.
{"formula": "NiCu5Ge2", "space_group": "Pbam", "property": "Bader charges", "method": {"name": "r²SCAN, with Bader's analysis of the density", "program": "our DFT code", "known_error": "In our tests on over 100 crystals, our DFT code's and VASP's mean charges of an element differed by 0.01 e in the median, and by about 0.3 e at most, in perchlorates, where our DFT code's match a calculation with all the electrons."}, "notes": ["A Bader charge is not an oxidation state: in a salt it's usually smaller, and in an alloy it also counts how the atoms share the space.", "Our own script averages the atoms' charges, and gives any maximum of the density on a bond between two like atoms of a non-metal or metalloid to those atoms.", "Electrons between the atoms, as in an electride, count as an atom's unless the density has a maximum there."], "structure": {"cell": {"a": 5.179, "b": 10.381, "c": 3.603}, "sites": [["Ni", "2a", 0, 0, 0], ["Cu", "2c", 0, 0.5, 0], ["Cu", "4g", 0.0167, 0.2498, 0], ["Cu", "4h", 0.2357, 0.6286, 0.5], ["Ge", "4h", 0.2308, 0.8819, 0.5]], "relaxed_in": "r²SCAN", "starting_structure": "a calculated one from the Alexandria database"}, "values": {"mean_charges_e": {"Ni": -0.1, "Cu": 0.04, "Ge": -0.06}, "mean_basin_volumes_Å3": {"Ni": 11.5, "Cu": 11.3, "Ge": 14.4}}, "ground_state": {"method": "r²SCAN", "program": "our DFT code", "energy_above_hull_meV_per_atom": 57, "magnetic_order": "none"}, "run_times": {"this_property": ["Our DFT code, r²SCAN single point with Bader charges (16 atoms, 448 k-points): 24 s on 16 vCPUs (Intel Xeon)."]}}